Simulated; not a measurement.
{"formula": "AgZn2GaSe4", "space_group": "Pm", "property": "electric field gradients and quadrupole couplings", "method": {"name": "r²SCAN", "program": "dft", "known_error": "In our tests on 74 crystals, 83 quadrupole couplings of various elements lay typically 10% from the measured ones, and within 25% four times in five, though small ones can be far off."}, "notes": ["The gradients are for atoms at rest. Vzz is the tensor's principal value of largest size. A coupling is the size of eQVzz/h, for the isotope's tabulated quadrupole moment Q (Stone, IAEA, INDC(NDS)-0833, 2021). A site's number counts its element's sites in the structure's order.", "The remaining notes are on the crystal's structure and ground state.", "r²SCAN puts Cu's and Ag's filled d levels too high, so such a compound's gap is typically 0.6 to 1.1 eV too narrow, and can close."], "caution": "The crystal's structure or ground state is in some doubt; see the notes after the results.", "values": {"sites": {"Ag": {"Vzz_1e21_V_per_m2": -2.54, "asymmetry": 0.65}, "Zn1": {"Vzz_1e21_V_per_m2": -3.89, "asymmetry": 0.32, "isotope": "67Zn", "quadrupole_coupling_size_MHz": 11.5, "highest_NQR_line_MHz": 3.37}, "Zn2": {"Vzz_1e21_V_per_m2": 5.3, "asymmetry": 0.1, "isotope": "67Zn", "quadrupole_coupling_size_MHz": 15.6, "highest_NQR_line_MHz": 4.68}, "Ga": {"Vzz_1e21_V_per_m2": -4.93, "asymmetry": 0.02, "Vzz_axis": "along a (towards a neighbouring Se)", "isotope": "69Ga", "quadrupole_coupling_size_MHz": 20.4, "highest_NQR_line_MHz": 10.2}, "Se1": {"Vzz_1e21_V_per_m2": -10.0, "asymmetry": 0.59}, "Se2": {"Vzz_1e21_V_per_m2": -18.1, "asymmetry": 0.53}, "Se3": {"Vzz_1e21_V_per_m2": 24.1, "asymmetry": 0.65}, "Se4": {"Vzz_1e21_V_per_m2": 11.8, "asymmetry": 0.03}}}, "structure": {"cell": {"a": 6.748, "b": 4, "c": 7.11, "beta": 89.78}, "sites": [["Ag", "1a", 0, 0, 0], ["Zn", "1a", 0.4991, 0, 0.3402], ["Zn", "1b", 0.0354, 0.5, 0.4972], ["Ga", "1b", 0.4967, 0.5, 0.8173], ["Se", "1a", 0.1427, 0, 0.3367], ["Se", "1a", 0.6165, 0, 0.9944], ["Se", "1b", 0.1497, 0.5, 0.8144], ["Se", "1b", 0.6512, 0.5, 0.4992]], "relaxed_in": "r²SCAN", "starting_structure": "a calculated one from the Materials Project"}, "ground_state": {"method": "r²SCAN", "program": "dft", "energy_above_hull_meV_per_atom": 57, "magnetic_order": "none"}, "notes_on_the_results": {"notes": ["By Löwdin's projections, Ga's p orbital along the axis of Vzz holds 0.58 electrons, and the two across it 0.55 each on average. These counts move charge from anions to cations, so they compare only between sites with like neighbours, and to about 0.03 electron. In our tests an imbalance of under 0.2 electron followed the gradient poorly.", "At Ag, Zn1, Zn2, Se1, Se2, Se3 and Se4, a coarser mesh of k-points may change the gradient by up to a quarter, or by 0.04 × 10²¹ V/m² where it is small.", "The remaining notes are on the crystal's structure and ground state.", "Another structure of this formula, one from the Materials Project in space group I-42m, lies 48 meV per atom below the crystal."]}, "run_times": {"this_property": ["r²SCAN single point with electric field gradients, 2 runs (8 atoms): 26 s (960 k-points) and 50 s (2,016 k-points) on 16 vCPUs (AMD EPYC).", "r²SCAN single point (8 atoms, 450 k-points): 22 s on 16 vCPUs (AMD EPYC).", "Together these used 26 vCPU-minutes."]}}